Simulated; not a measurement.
{"formula": "La6YMg2", "space_group": "Fmmm", "property": "plasma frequency and Fermi velocity", "method": {"name": "r²SCAN", "program": "The DFT code and BoltzTraP2 26.3.1", "known_error": "In our tests on 28 metals, its plasma frequencies missed the measured ones by 13% in the median and were mostly too high, most of all in the magnets Fe and FeSn, at 1.7 and 2.6 times the measured."}, "notes": ["BoltzTraP2 interpolated the bands from 2106 irreducible k-points. The sums over the Fermi surface are at 300 K, without spin–orbit coupling. The plasma frequency is Drude's, unscreened. All electrons are taken to have one mean free path λ, which isn't calculated. Correlations that make electrons heavier are left out.", "These are the figures of the magnetic order that is given, and can change much with that order."], "caution": "The crystal's structure or ground state is in some doubt; see the notes after the results.", "structure": {"cell": {"a": 5.75, "b": 12.48, "c": 17.481}, "sites": [["La", "8h", 0, 0.3367, 0], ["La", "16m", 0, 0.1511, 0.1735], ["Y", "4a", 0, 0, 0], ["Mg", "8i", 0, 0, 0.3431]], "relaxed_in": "r²SCAN", "starting_structure": "a calculated one from the Alexandria database"}, "values": {"plasma_frequency_eV": 2.54, "rms_fermi_velocity_1e5_m_per_s": 2.59, "resistivity_times_mean_free_path_1e-16_ohm_m2": 21.5, "lowest_plasma_frequency_eV": 2.48, "highest_plasma_frequency_eV": 2.6, "resistivity_times_mean_free_path_along_best_axis_1e-16_ohm_m2": 20.2, "resistivity_times_mean_free_path_along_worst_axis_1e-16_ohm_m2": 22.2, "spin_polarisation_of_current_percent": 7}, "ground_state": {"method": "r²SCAN", "program": "dft", "energy_above_hull_meV_per_atom": 59, "magnetic_order": "ferrimagnetic", "kind_of_order_is_decided_in_this_method": false}, "notes_on_the_results": {"notes": ["The plasma frequency is 2.60 eV along a, 2.53 along c and 2.48 along b, with a root mean square of 2.54.", "The resistivity times λ is 20.2 × 10⁻¹⁶ Ω m² along a, 22.2 along c and 22.2 along b, with a harmonic mean of 21.5.", "The mean plasma frequency is 1.85 eV for the majority spin and 1.73 eV for the minority spin, which add in squares. In these sums the two spins have 0.53 and 0.74 states per eV and atom, with root-mean-square velocities of 2.93 and 2.32 × 10⁵ m/s. With one relaxation time, the current's spin polarisation is 7%, in favour of the majority spin.", "The remaining notes are on the crystal's structure and ground state.", "The magnetic order is undecided, since the lowest states are too close to rank with confidence. DFT often gives a metal weak moments that the real one lacks, so this one's may not be real."]}, "run_times": {"this_property": ["r²SCAN single point with band energies, 11 runs (9 atoms, 324 k-points, spin-polarised): from 79 s (bands at 147 k-points) to 2.8 min (bands at 957 k-points) on 16 vCPUs (AMD EPYC), summing to 19 min.", "BoltzTraP2, band interpolation and Boltzmann transport, 5 runs (9 atoms, 20 bands): from 4 s (51 irreducible k-points) to 38 s (2,106 irreducible k-points) on 4 vCPUs (AMD EPYC), summing to 63 s.", "Together these used 5.1 vCPU-hours."]}}